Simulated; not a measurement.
{"formula": "AuGaS2", "space_group": "I-42d", "property": "relaxed structure and formation energy", "method": {"name": "r²SCAN", "program": "dft", "known_error": "On compounds other than oxides and halides in our tests, it missed measured formation enthalpies by 0.06 eV per atom and volumes by 1.6% on average. Its competing phases and elements may have used any of our builds. Put on one zero, their energies agreed within 0.13 meV per atom in nine of ten, but about one magnetic run in fifty ended in another state."}, "notes": ["A learned potential took the relaxation's first steps, and DFT finished it. No distortion of lower symmetry was looked for, except any that an order of spins or orbitals brings, so the crystal may be unstable against one.", "The values with spin–orbit coupling rest on a further run, with no atom moved. All the others leave it out.", "The hull is built from a list of measured and predicted phases of these elements, in the same method. Most of those were relaxed by a learned potential and then loosely by DFT, which in a few left the potential's cell as it was.", "In our tests the cohesive energies of 22 transition metals missed by 0.4 eV per atom on average, and a compound carries its elements' errors in proportion.", "The formation energy is relative to fcc Au, α-Ga and orthorhombic S₈.", "Its two gaps alone don't show whether spin–orbit coupling has inverted the bands.", "With spin–orbit coupling a gap in r²SCAN is usually too narrow, unless the bands are inverted, so it needn't be nearer the real one than the gap without."], "caution": "Some of these results are doubtful; see the notes after them.", "structure": {"cell": {"a": 5.652, "c": 10.593}, "sites": [["Au", "4a", 0, 0, 0], ["Ga", "4b", 0, 0, 0.5], ["S", "8d", 0.2821, 0.25, 0.125]], "relaxed_in": "r²SCAN", "before_relaxation": {"source": "a calculated one from the Alexandria database", "space_group": "I-42d", "cell": {"a": 5.696, "c": 10.769}, "sites": [["Au", "4a", 0, 0, 0], ["Ga", "4b", 0, 0, 0.5], ["S", "8d", 0.2799, 0.25, 0.125]]}}, "values": {"formation_energy_eV_per_atom": -0.443, "energy_above_hull_meV_per_atom": 107, "cohesive_energy_eV_per_atom": 3.49, "band_gap_eV": 0.37, "gap_is_direct": true, "least_direct_gap_eV": 0.37, "density_g_per_cm3": 6.49, "volume_Å3_per_atom": 21.15, "magnetic_order": "none", "formation_energy_with_spin_orbit_eV_per_atom": -0.434, "band_gap_with_spin_orbit_eV": 0.24, "least_direct_gap_with_spin_orbit_eV": 0.24, "dimensions_of_bonding": 3, "is_polar": false, "nearest_neighbours_Å": {"Ga–S": 2.29, "Au–S": 2.51}, "neighbours": {"Au": "4 S at 2.51 Å [AuS₄ tetrahedron, angles 106 to 116°]", "Ga": "4 S at 2.29 Å [GaS₄ tetrahedron]", "S": "2 Ga at 2.29 Å and 2 Au at 2.51 Å"}, "shortest_distances_of_other_pairs_Å": {"Au–Au": 3.87, "Au–Ga": 3.87, "Ga–Ga": 3.87}, "lowest_mixture_of_other_formulas": [{"formula": "Ga2S3", "space_group": "Cc", "share_of_atoms": 0.625, "formation_energy_eV_per_atom": -0.813, "structure_is_from": "the Materials Project"}, {"formula": "Au2S", "space_group": "Pn-3m", "share_of_atoms": 0.375, "formation_energy_eV_per_atom": -0.112, "structure_is_from": "the Materials Project"}], "energy_above_that_mixture_meV_per_atom": 107}, "notes_on_the_results": {"notes": ["With a gap as narrow as this crystal's, r²SCAN can put the wrong valley lowest, as it does in Ge.", "Through its 4 S, Au shares corners with 4 Au (Au–S–Au 101°) and 8 Ga. Through its 4 S, Ga shares corners with 8 Au and 4 Ga (Ga–S–Ga 115°).", "Another structure of this formula, one built by analogy with a form of AgGaS₂, in space group Cc, lies 73 meV per atom below the crystal. That structure has a formation energy of −0.516 eV per atom and 22.0 Å³ per atom, and is listed with 8 atoms in its primitive cell. On its own mesh of k-points, that structure's gap is 1.8 eV in r²SCAN.", "No moments survive from a start with parallel spins.", "The band gap is direct, at Γ.", "In r²SCAN, a gap as narrow as this crystal's is often half the real one, or less."]}, "run_times": {"relaxation_and_ground_state": ["The learned potential PET-MAD, first guess at the structure, which DFT may not use (8 atoms): 12 s on 4 vCPUs (AMD EPYC).", "r²SCAN single point, 6 runs (8 atoms): from 7 s (75 k-points, light settings) to 24 s (256 k-points) on 4 vCPUs (Intel Xeon), summing to 90 s.", "r²SCAN relaxation (8 atoms, 5×5×5 k-mesh, 5 steps): 24 s on 4 vCPUs (Intel Xeon).", "r²SCAN single point with band energies, 3 runs (8 atoms, 147 k-points): from 10 s (bands at 3 k-points) to 26 s (bands at 90 k-points) on 4 vCPUs (Intel Xeon), summing to 47 s.", "r²SCAN+SOC single point with band energies (8 atoms, 75 k-points, bands at 9 k-points): 25 s on 4 vCPUs (Intel Xeon).", "r²SCAN+SOC single point with band energies (8 atoms, 75 k-points, with a search for the band edges over many further k-points): 8 s on 16 vCPUs (AMD EPYC).", "Together these used 15 vCPU-minutes."]}}